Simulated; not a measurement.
{"formula": "MnFeRh6", "space_group": "P4/mmm", "property": "optical response and colour of a metal", "method": {"name": "r²SCAN", "program": "dft", "known_error": "In our tests on 21 metals, its reflectance near 633 nm missed the measured one by 4 percentage points in the median, but by 19 to 28 in copper, TiN and AuAl₂, and in an earlier test by 38 in VN."}, "notes": ["The spectrum is that of independent particles, without local fields or spin–orbit coupling. The free electrons' damping isn't calculated, but taken as 0.1 eV. The transitions between bands are smeared by 0.1 eV, and their lifetimes, which would smooth peaks and dips, are left out.", "A reflectance is a flat surface's at normal incidence, and the colour is that of its mirror reflection in daylight. They and ε are means over polarisations. The film is free-standing and has that mean ε, and the sunlight is AM1.5G. The sphere is far smaller than the wavelength, and a value for a range is a mean over photon energy.", "These are the figures of the magnetic order that is given, and can change much with that order. The plasma energy and colour can be far off if the moments are false.", "The lowest plasmon is taken as the first energy at which ε₁ rises through zero with an ε₂ under 2, or under 5 if that zero is sharp. The strongest peak of energy loss can lie far higher. Over 8 eV ε₁ often grazes zero, so the plasmon can be many eV wide, and another zero could have counted. Its energy hasn't been tested against measurement.", "The remaining notes are on the crystal's structure and ground state.", "r²SCAN puts the magnetic metals Cr, Fe and Co too low in energy beside many of their compounds, so one that has been made can seem unstable, most of all where that element is among its competing phases.", "r²SCAN can give a metal moments that are too large, or that the real one lacks, and can choose the wrong order."], "structure": {"cell": {"a": 3.786, "c": 7.584}, "sites": [["Mn", "1a", 0, 0, 0], ["Fe", "1b", 0, 0, 0.5], ["Rh", "1c", 0.5, 0.5, 0], ["Rh", "1d", 0.5, 0.5, 0.5], ["Rh", "4i", 0, 0.5, 0.253]], "relaxed_in": "r²SCAN", "starting_structure": "a calculated one from the Alexandria database"}, "values": {"unscreened_plasma_energy_of_free_electrons_eV": 5.16, "least_unscreened_plasma_energy_over_polarisations_eV": 4.85, "polarisation_of_plasmon_and_onset": "none, as they are those of the mean ε", "lowest_plasmon_eV": 9.08, "interband_onset_eV": null, "reflectance_percent": {"450 nm": 71, "550 nm": 75, "633 nm": 76, "650 nm": 76}, "permittivity_at_633_nm": {"ε1": -25, "ε2": 35}, "interband_ε2": {"0.5 eV": 181, "0.75 eV": 95, "1 eV": 76, "1.25 eV": 63, "1.5 eV": 53, "2 eV": 33, "3 eV": 17, "5 eV": 4.8}, "plasmonic_quality_−ε1/ε2_at_633_nm": 0.72, "colour_CIELAB": {"L*": 89, "a*": 0, "b*": 3, "C*": 3}, "sunlight_absorbed_by_an_opaque_piece_percent": 23, "daylight_through_a_10_nm_film_percent": 12, "width_of_hyperbolic_range_eV": 0.0, "absorption_of_a_small_sphere_in_water_um2_per_um3": {"400 to 700 nm": 8.6, "700 to 1350 nm": 2.1}, "mean_interband_ε2_from_800_to_2500_nm": 85}, "ground_state": {"method": "r²SCAN", "program": "dft", "energy_above_hull_meV_per_atom": 20, "magnetic_order": "ferrimagnetic"}, "notes_on_the_results": {"notes": ["The free electrons' plasma energy is 5.16 eV (5.3 across c and 4.9 along c). With the transitions between bands, the lowest plasmon lies at 9.08 eV, where the mean ε₁ rises through zero and ε₂, with the free electrons' part, is 1.7.", "The mean ε₂ of the transitions between bands is already over 1 at 0.3 eV, the lowest energy that is looked at, so no onset is given. A clear window, in which it stays under 1 just above the plasmon, is looked for only where the plasmon lies under 5 eV.", "The absorption of a small sphere of it in water has no strong, clear peak between 0.5 and 5 eV, but rises to 99 μm² per μm³ by 5 eV. The sphere's plasmon needs ε₁ near −3.5 and a small ε₂."]}, "run_times": {"this_property": ["r²SCAN single point with independent-particle optics (8 atoms, 810 k-points, 405-point k-mesh for the optics, 144 bands, k·p interpolation between the k-points, spin-polarised): 3.0 min on 4 vCPUs (AMD EPYC)."]}}